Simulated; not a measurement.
{"formula": "La3Ni2Ru4", "space_group": "P-1", "property": "electric field gradients and quadrupole couplings", "method": {"name": "r²SCAN", "program": "our DFT code", "known_error": "In our tests on 74 crystals, 83 quadrupole couplings of various elements lay typically 10% from the measured ones, and within 25% four times in five, though small ones can be far off."}, "notes": ["The gradients are for atoms at rest. Vzz is the tensor's principal value of largest size. A coupling is the size of eQVzz/h, for the isotope's tabulated quadrupole moment Q (Stone, IAEA, INDC(NDS)-0833, 2021). A site's number counts its element's sites in the structure's order."], "caution": "Some of these results are doubtful; see the notes after them.", "values": {"sites": {"La1": {"Vzz_1e21_V_per_m2": -3.23, "asymmetry": 0.78, "Vzz_axis": "towards a neighbouring La", "isotope": "139La", "quadrupole_coupling_size_MHz": 16.1, "highest_NQR_line_MHz": 3.22}, "La2": {"Vzz_1e21_V_per_m2": 3.41, "asymmetry": 0.62, "Vzz_axis": "at 21° to its shortest bond (to Ni)", "isotope": "139La", "quadrupole_coupling_size_MHz": 17.0, "highest_NQR_line_MHz": 3.49}, "La3": {"Vzz_1e21_V_per_m2": -3.66, "asymmetry": 0.49, "Vzz_axis": "at 64° to its shortest bond (to Ni)", "isotope": "139La", "quadrupole_coupling_size_MHz": 18.2, "highest_NQR_line_MHz": 3.81}, "Ni1": {"Vzz_1e21_V_per_m2": -4.44, "asymmetry": 0.22, "isotope": "61Ni", "quadrupole_coupling_size_MHz": 17.4, "highest_NQR_line_MHz": 8.77}, "Ni2": {"Vzz_1e21_V_per_m2": -3.89, "asymmetry": 0.26, "isotope": "61Ni", "quadrupole_coupling_size_MHz": 15.2, "highest_NQR_line_MHz": 7.7}, "Ni3": {"Vzz_1e21_V_per_m2": -3.25, "asymmetry": 0.23, "isotope": "61Ni", "quadrupole_coupling_size_MHz": 12.7, "highest_NQR_line_MHz": 6.43}, "Ru1": {"Vzz_1e21_V_per_m2": -8.1, "asymmetry": 0.97, "isotope": "101Ru", "quadrupole_coupling_size_MHz": 90.1, "highest_NQR_line_MHz": 23.9}, "Ru2": {"Vzz_1e21_V_per_m2": -7.03, "asymmetry": 0.39, "isotope": "101Ru", "quadrupole_coupling_size_MHz": 78.2, "highest_NQR_line_MHz": 22.8}, "Ru3": {"Vzz_1e21_V_per_m2": -5.79, "asymmetry": 0.49, "isotope": "101Ru", "quadrupole_coupling_size_MHz": 64.4, "highest_NQR_line_MHz": 18.5}, "Ru4": {"Vzz_1e21_V_per_m2": -7.31, "asymmetry": 0.77, "isotope": "101Ru", "quadrupole_coupling_size_MHz": 81.3, "highest_NQR_line_MHz": 22.3}, "Ru5": {"Vzz_1e21_V_per_m2": -6.94, "asymmetry": 0.51, "isotope": "101Ru", "quadrupole_coupling_size_MHz": 77.2, "highest_NQR_line_MHz": 22.1}}}, "structure": {"cell": {"a": 5.319, "b": 5.418, "c": 13.002, "alpha": 89.06, "beta": 85.6, "gamma": 60.11}, "sites": [["La", "2i", 0.161, 0.1725, 0.5413], ["La", "2i", 0.1749, 0.1593, 0.7942], ["La", "2i", 0.4949, 0.5044, 0.8753], ["Ni", "1a", 0, 0, 0], ["Ni", "1c", 0, 0.5, 0], ["Ni", "2i", 0.3349, 0.8315, 0.3326], ["Ru", "1d", 0.5, 0, 0], ["Ru", "1h", 0.5, 0.5, 0.5], ["Ru", "2i", 0.1632, 0.6671, 0.6687], ["Ru", "2i", 0.1652, 0.1634, 0.1624], ["Ru", "2i", 0.3335, 0.333, 0.3317]], "relaxed_in": "r²SCAN", "starting_structure": "a guess, made by putting other elements into another crystal's structure, and relaxing or resizing it with learned potentials"}, "ground_state": {"method": "r²SCAN", "program": "our DFT code", "energy_above_hull_meV_per_atom": 4, "magnetic_order": "none"}, "notes_on_the_results": {"notes": ["The gradient at Ni1, Ni2 and Ni3 is less sure than the known error says. In our repeats of gradients over 0.3 × 10²¹ V/m² that passed our other checks, our DFT code's and VASP's sizes differed by over a quarter at 17 of 48 sites of Ni and 12 of 44 of Ir, against 4% of all others.", "At Ni1, Ni2, Ni3, Ru1, Ru2, Ru3, Ru4 and Ru5, a coarser mesh of k-points may change the gradient by up to a quarter, or by 0.04 × 10²¹ V/m² where it is small.", "Where the asymmetry is near 1, Vzz's sign and axis say little."]}, "run_times": {"this_property": ["Our DFT code, r²SCAN single point with electric field gradients, 2 runs (18 atoms): 62 s (288 k-points) and 2.7 min (672 k-points) on 16 vCPUs (AMD EPYC)."]}}